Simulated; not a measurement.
{"title": "Si₂H₆(g) → SiH₃* + SiH₃*, at two neighbouring atoms of a step's edge (bare Si and bare Si) on otherwise H-covered Si(001)-2×1 with unrebonded SB steps", "sort": "dissociative adsorption", "process": "epitaxy on Si from the vapour, or its doping, pretreatment or contamination", "equation": "Si₂H₆(g) → SiH₃* + SiH₃*", "surface": "H-covered Si(001)-2×1 with unrebonded SB steps: a strip of the top layer, three dimers long, that repeats every eight surface spacings. The steps cross its dimer rows, and each atom of their edges keeps a dangling bond. Each dangling bond bears H, except at the reacting site. The site is two neighbouring atoms of a step's edge (Si and Si), which are bare. What it costs to uncover a site isn't counted. In the equation, * marks a group on the surface.", "molecules": ["disilane"], "series": [{"series": "dissociative adsorption, as the face changes (reaction: Si₂H₆(g) → SiH₃* + SiH₃*; crystal: Si; cover of the other sites: H)", "what_changes": "the face", "here": "(001)-2×1 with unrebonded SB steps, at two neighbouring atoms of a step's edge (bare Si and bare Si)"}, {"series": "dissociative adsorption, as the reaction changes (crystal: Si; face: (001)-2×1 with unrebonded SB steps; cover of the other sites: H; at two neighbouring atoms of a step's edge (bare Si and bare Si))", "what_changes": "the reaction", "here": "Si₂H₆(g) → SiH₃* + SiH₃*"}], "method": {"slab": "The slab has 7 atomic layers, and was built at the bulk's r²SCAN+rVV10 lattice constants. Its lowest two layers are held, as is the underside's ending of H. The top's reconstruction and cover were chosen, and weren't tested against others. For this record DFT relaxed all but the 128 held atoms of the slab's 302 (Si₂₀₄H₉₈), in a periodic cell of 15.37 by 30.75 Å at 90° (4.73 nm²) that is 25 Å high.", "dft": "Plane-wave PAW DFT in our DFT code, with a cutoff of 510 eV (around which the plane waves fade out), the single k-point (0.25, 0.25), Gaussian smearing of 0.02 eV and a dipole correction. Each gas is one molecule in a box, at the same cutoff. Structures were converged on r²SCAN+rVV10's own forces, to 0.03 eV/Å unless a doubt says otherwise, by our optimiser, in which a learned potential only chooses the next point. Each energy is then a single point with a search for lower electronic states, magnetic ones included. The values in HSE06-D3(BJ), rev-vdW-DF2 and RPBE are such single points on r²SCAN+rVV10's structures, and not those methods' own minima or saddles. RPBE has no dispersion term, so can put a state that dispersion binds, as it does a large adsorbed molecule, far too high.", "search": "Paths were searched with the potential PET-MAD (PET-MAD-S 1.6, learned from r²SCAN without spin), with D3(BJ) added. From 2 choices of reacting atoms it relaxed 97 poses with the bonds half made, tried to climb from 6 of them to saddles, and drove the bonds from 10 other starts, and found 9 paths, repeats included. DFT puts this surface lowest with parallel spins on its two bare atoms, but the potential knows no spin and searched on the closed shell's structure, so a radical's route could have been missed. 2 of the lowest paths were then tried in DFT. The record gives one that runs downhill from the gas if there is one, and otherwise the lowest, preferring those without side reactions. Each saddle has a negative curvature in DFT, and was followed down on both sides. A lower path, or another reaction altogether, may exist. Any barrier between the gas and the path's start wasn't searched for in DFT.", "zero_point_terms": "They are harmonic, from the vibrations of 17 atoms at and around the reacting bonds, with all the others held. Each is for r²SCAN+rVV10's own states, and needn't suit a method whose value is between others.", "warnings": "The optimiser's points go through the program's interface for dynamics, which can warn of a trajectory's energy whenever the search jumps to an unrelated structure. A real change of electronic state at a given structure shows against its single point, and is then listed as a doubt."}, "known_errors": ["This sort of step missed our check against measurements. Against 3 measured activation energies of hydrides' and HCl's sticking on Si(001) and Ge(001), with zero-point terms added and the lowest of our mechanisms for each, r²SCAN+rVV10 was off by 0.33 eV on average (98% of their mean size), and too low in each. On the same structures the error was 0.26 eV (77%) in HSE06-D3(BJ), 0.21 eV (62%) in rev-vdW-DF2, 0.19 eV (57%) in RPBE. An apparent activation energy of sticking is only a rough measure of the saddle's energy from the gas.", "In 94 random steps of this kind, a second search with two to four times the tries found a path more than 0.1 eV lower, or one with no barrier, in 6, where barriers averaged 1.0 eV. Six slower ones hadn't ended, and neither search can find a mechanism that wasn't among its routes.", "On our structures, mostly of non-metals, VASP's single points repeated 133 of r²SCAN+rVV10's barriers to 0.008 eV on average (1% of their mean size), and 159 reaction energies to 0.012 eV (1%). A finer k-mesh moved such values by under 0.01 eV on average (under 1%), and by 0.17 eV at most.", "Energies are electronic ones, extrapolated to no smearing, with no zero-point, thermal or entropy terms and no spin–orbit coupling. They hold for this slab and coverage, and the slab's size wasn't varied for this case."], "doubts": ["Some of these results are doubtful; see the notes after them."], "reacting_bonds": {"site_and_mechanism": "SiH₃ goes to a surface Si atom and SiH₃ to the other", "bonds_to_form": ["Si303–Si27", "Si304–Si28"], "bonds_to_break": ["Si303–Si304"]}, "outcome": "One saddle was found on the path.", "values": [{"quantity": "barrier", "definition": "The energy of the saddle less that of the path's start.", "eV": {"r²SCAN+rVV10": 0.72, "HSE06-D3(BJ)": 0.73, "rev-vdW-DF2": 0.53, "RPBE": 0.8}, "agreement": "The slab's 3 methods with dispersion span 0.20 eV, or 28% of r²SCAN+rVV10's value.", "zero_point_term_to_add_eV": {"r²SCAN+rVV10": -0.05}}, {"quantity": "saddle's energy from the gas", "definition": "The energy of the saddle less that of the reactants apart. It's negative where the saddle lies below the gas's level.", "eV": {"r²SCAN+rVV10": 0.34, "HSE06-D3(BJ)": 0.11, "rev-vdW-DF2": 0.14, "RPBE": 1.25}, "agreement": "The slab's 3 methods with dispersion agree on the sign, and span 0.23 eV, or 68% of r²SCAN+rVV10's value. RPBE, without dispersion, has the same sign as r²SCAN+rVV10.", "zero_point_term_to_add_eV": {"r²SCAN+rVV10": -0.02}}, {"quantity": "reverse barrier", "definition": "The energy of the saddle less that of the path's end.", "eV": {"r²SCAN+rVV10": 2.76, "HSE06-D3(BJ)": 2.82, "rev-vdW-DF2": 2.57, "RPBE": 2.69}, "agreement": "The slab's 3 methods with dispersion span 0.25 eV, or 9% of r²SCAN+rVV10's value.", "zero_point_term_to_add_eV": {"r²SCAN+rVV10": -0.09}}, {"quantity": "largest rise", "definition": "Each method's own largest rise from one state to a later one, between the reactants and the products, among the states that it calculated. In r²SCAN+rVV10 it's from the path's start to the saddle.", "eV": {"r²SCAN+rVV10": 0.72, "HSE06-D3(BJ)": 0.73, "rev-vdW-DF2": 0.53, "RPBE": 1.25}, "agreement": "The slab's 3 methods with dispersion span 0.20 eV, or 28% of r²SCAN+rVV10's value.", "zero_point_term_to_add_eV": {"r²SCAN+rVV10": -0.05}}, {"quantity": "adsorption energy", "definition": "The energy of the path's start less that of the reactants apart. It's negative where the gas binds, before it reacts. Only places near the reacting sites were searched.", "eV": {"r²SCAN+rVV10": -0.38, "HSE06-D3(BJ)": -0.61, "rev-vdW-DF2": -0.38, "RPBE": 0.44}, "agreement": "The slab's 3 methods with dispersion agree on the sign, and span 0.23 eV, or 61% of r²SCAN+rVV10's value. RPBE, without dispersion, has the opposite sign to r²SCAN+rVV10.", "zero_point_term_to_add_eV": {"r²SCAN+rVV10": 0.03}}, {"quantity": "reaction energy", "definition": "The energy of the path's end less that of the reactants apart. It's negative where the step releases energy. The product is the minimum in which this path ends, and may not be the lowest.", "eV": {"r²SCAN+rVV10": -2.42, "HSE06-D3(BJ)": -2.71, "rev-vdW-DF2": -2.43, "RPBE": -1.45}, "agreement": "The slab's 3 methods with dispersion agree on the sign, and span 0.29 eV, or 12% of r²SCAN+rVV10's value. RPBE, without dispersion, has the same sign as r²SCAN+rVV10.", "zero_point_term_to_add_eV": {"r²SCAN+rVV10": 0.07}}], "rate_constants": {"about": "log₁₀ of rates in s⁻¹ over one saddle at one site, by harmonic transition-state theory. Each takes its method's energies, and r²SCAN+rVV10's quantum vibrations of the atoms that the zero-point terms cover, with those under 50 cm⁻¹ raised to that. The spread is that of the methods with dispersion. It isn't the whole error, since tunnelling, other paths, anharmonic motion and the other atoms' entropy are left out. None is given where a barrier is too low for the theory, or from a molecule that the method binds by under 3kT. They haven't been checked against measurements, and aren't rates of growth or etching.", "tables": [{"of": "From the gas over the saddle. It's for a free site and an ideal gas at 1 Torr, and holds while adsorbed molecules mostly desorb again. None is given where they would mostly fill the site.", "rates": [{"celsius": 400, "log10_per_second": {"r²SCAN+rVV10": -1.2, "HSE06-D3(BJ)": 0.5, "rev-vdW-DF2": 0.3, "RPBE": -8.0}, "spread_in_decades": 1.7}, {"celsius": 600, "log10_per_second": {"r²SCAN+rVV10": -0.5, "HSE06-D3(BJ)": 0.8, "rev-vdW-DF2": 0.7, "RPBE": -5.7}, "spread_in_decades": 1.3}, {"celsius": 800, "log10_per_second": {"r²SCAN+rVV10": 0.0, "HSE06-D3(BJ)": 1.1, "rev-vdW-DF2": 1.0, "RPBE": -4.2}, "spread_in_decades": 1.1}, {"celsius": 1000, "log10_per_second": {"r²SCAN+rVV10": 0.4, "HSE06-D3(BJ)": 1.3, "rev-vdW-DF2": 1.2, "RPBE": -3.2}, "spread_in_decades": 0.9}]}, {"of": "From the path's start over the saddle. The molecule can desorb instead, so this doesn't rank gases by how readily they react.", "rates": [{"celsius": 400, "log10_per_second": {"r²SCAN+rVV10": 6.7, "HSE06-D3(BJ)": 6.7, "rev-vdW-DF2": 8.1, "RPBE": null}, "spread_in_decades": 1.4}, {"celsius": 600, "log10_per_second": {"r²SCAN+rVV10": 7.9, "HSE06-D3(BJ)": 7.8, "rev-vdW-DF2": 9.0, "RPBE": null}, "spread_in_decades": 1.2}, {"celsius": 800, "log10_per_second": {"r²SCAN+rVV10": 8.6, "HSE06-D3(BJ)": 8.6, "rev-vdW-DF2": 9.5, "RPBE": null}, "spread_in_decades": 0.9}, {"celsius": 1000, "log10_per_second": {"r²SCAN+rVV10": 9.2, "HSE06-D3(BJ)": 9.1, "rev-vdW-DF2": 9.9, "RPBE": null}, "spread_in_decades": 0.8}]}, {"of": "Backwards from the path's end over the saddle.", "rates": [{"celsius": 400, "log10_per_second": {"r²SCAN+rVV10": -7.2, "HSE06-D3(BJ)": -7.7, "rev-vdW-DF2": -5.8, "RPBE": -6.7}, "spread_in_decades": 1.9}, {"celsius": 600, "log10_per_second": {"r²SCAN+rVV10": -2.5, "HSE06-D3(BJ)": -2.9, "rev-vdW-DF2": -1.4, "RPBE": -2.1}, "spread_in_decades": 1.5}, {"celsius": 800, "log10_per_second": {"r²SCAN+rVV10": 0.4, "HSE06-D3(BJ)": 0.1, "rev-vdW-DF2": 1.3, "RPBE": 0.7}, "spread_in_decades": 1.2}, {"celsius": 1000, "log10_per_second": {"r²SCAN+rVV10": 2.4, "HSE06-D3(BJ)": 2.2, "rev-vdW-DF2": 3.2, "RPBE": 2.7}, "spread_in_decades": 1.0}]}]}, "states": {"about": "All of these are r²SCAN+rVV10's, unless a key names another method. An atom's number is its place in the cell, and a bonded neighbour is any atom within about 1.3 times the sum of the covalent radii, which at a saddle can be a mere contact. Energies count from the surface before the step, with any arriving gas far away. An imaginary wavenumber is from DFT's curvature along a direction that the optimiser's model gave, so its size is a lower limit. Stiff vibrations are the harmonic ones above 1300 cm⁻¹, of the atoms around the reacting bonds alone. Bader's charges are left out where their basins were doubtful, and on a slab with covalent bonds between like atoms, where their signs can mislead. Löwdin's are on another scale, and are too positive by the electrons that their orbitals miss, as their mean shows. Atoms' moments are Hirshfeld's. A slab's gap and edges are those of the whole thin slab at its k-points, surface states and underside included, so they aren't the material's own. Those points omit Γ, so they can overstate even the slab's gap, and serve only to compare states. Where a molecule has no bound empty level, its LUMO is a state of its box. The dipole is the whole cell's, and is positive where its positive end is on top.", "in_order": [{"state": "the surface before the step", "is": "a minimum", "stiff_vibrations_per_cm": [2158, 2165], "bonded_neighbours_Å": {"Si27": "Si59 2.32, Si3 2.34, Si58 2.35", "Si28": "Si59 2.32, Si4 2.34, Si60 2.35"}, "loewdin_charges_e": {"Si27": 0.01, "Si28": 0.01, "mean of all atoms": 0.04}, "moments_muB": {"cell": -2.0, "Si27": -0.59, "Si28": -0.59}, "gap_eV": {"r²SCAN+rVV10": 1.11, "HSE06-D3(BJ)": 1.45}, "band_edges_from_the_vacuum_eV": {"r²SCAN+rVV10": {"highest_filled": -5.06, "lowest_empty": -3.95}, "HSE06-D3(BJ)": {"highest_filled": -5.25, "lowest_empty": -3.8}}, "dipole_e_Å": 0.43}, {"state": "the arriving gas", "is": "a molecule of Si₂H₆", "lengths_Å": {"Si303–Si304": 2.34}, "stiff_vibrations_per_cm": [2209, 2214, 2215, 2216, 2224, 2225], "bonded_neighbours_Å": {"Si303": "H308 1.48, H309 1.48, H310 1.48, Si304 2.34", "Si304": "H307 1.48, H306 1.48, H305 1.48, Si303 2.34"}, "loewdin_charges_e": {"Si303": 0.4, "Si304": 0.4, "mean of all atoms": 0.05}, "homo_lumo_gap_eV": {"r²SCAN+rVV10": 7.19, "HSE06-D3(BJ)": 7.45}}, {"state": "the path's start", "is": "a minimum", "energy_eV": -0.38, "lengths_Å": {"Si303–Si27": 3.46, "Si304–Si28": 4.22, "Si303–Si304": 2.35}, "stiff_vibrations_per_cm": [2160, 2166, 2181, 2190, 2192, 2197, 2200, 2218], "bonded_neighbours_Å": {"Si27": "Si59 2.32, Si3 2.34, Si58 2.35", "Si28": "Si59 2.32, Si4 2.34, Si60 2.35", "Si303": "H308 1.48, H310 1.49, H309 1.49, Si304 2.35", "Si304": "H307 1.49, H305 1.49, H306 1.49, Si303 2.35"}, "loewdin_charges_e": {"Si27": 0.01, "Si28": 0.01, "Si303": 0.36, "Si304": 0.36, "mean of all atoms": 0.04}, "moments_muB": {"cell": -2.0, "Si28": -0.58, "Si27": -0.51}, "gap_eV": {"r²SCAN+rVV10": 1.05, "HSE06-D3(BJ)": 1.38}, "dipole_e_Å": 0.41}, {"state": "the saddle", "is": "a saddle", "energy_eV": 0.34, "lengths_Å": {"Si303–Si27": 2.53, "Si304–Si28": 3.13, "Si303–Si304": 2.54}, "angles_deg": {"Si304–Si303–Si27": 79, "Si303–Si304–Si28": 122}, "imaginary_wavenumber_per_cm": 493, "stiff_vibrations_per_cm": [1975, 2147, 2151, 2158, 2171, 2189, 2214, 2246], "bonded_neighbours_Å": {"Si27": "Si3 2.35, Si59 2.37, Si58 2.37, Si303 2.53", "Si28": "Si4 2.35, Si59 2.35, Si60 2.37", "Si303": "H308 1.49, H310 1.49, H309 1.52, Si27 2.53, Si304 2.54", "Si304": "H307 1.47, H305 1.48, H306 1.49, Si303 2.54"}, "loewdin_charges_e": {"Si27": 0.03, "Si28": -0.02, "Si303": 0.32, "Si304": 0.42, "mean of all atoms": 0.04}, "moments_muB": {"cell": 0.0, "Si28": -0.33, "Si27": 0.15, "Si304": 0.13}, "gap_eV": {"r²SCAN+rVV10": 0.8, "HSE06-D3(BJ)": 1.1}, "dipole_e_Å": 0.46}, {"state": "the path's end", "is": "a minimum", "energy_eV": -2.42, "lengths_Å": {"Si303–Si27": 2.35, "Si304–Si28": 2.35, "Si303–Si304": 4.4}, "stiff_vibrations_per_cm": [2153, 2162, 2185, 2197, 2208, 2213, 2225, 2235], "bonded_neighbours_Å": {"Si27": "Si303 2.35, Si59 2.36, Si3 2.36, Si58 2.37", "Si28": "Si59 2.35, Si304 2.35, Si4 2.35, Si60 2.37", "Si303": "H308 1.48, H309 1.48, H310 1.49, Si27 2.35", "Si304": "H307 1.48, H306 1.49, H305 1.49, Si28 2.35"}, "loewdin_charges_e": {"Si27": -0.02, "Si28": -0.02, "Si303": 0.4, "Si304": 0.4, "mean of all atoms": 0.04}, "gap_eV": {"r²SCAN+rVV10": 1.97, "HSE06-D3(BJ)": 2.43}, "dipole_e_Å": 0.41}]}, "structures": {"about": "Positions in Å of the reacting groups and the atoms that hold them, with the vacuum along +z. The slab is periodic in its plane, so two bonded atoms may be printed a cell apart. The minima and saddles are r²SCAN+rVV10's.", "the path's start": "Si3 8.41 15.41 15.01; Si4 10.81 15.39 15.01; Si27 7.75 13.57 13.72; Si28 11.46 13.54 13.73; Si58 5.75 13.48 12.50; Si59 9.61 13.37 12.34; Si60 13.46 13.48 12.50; Si303 6.52 11.75 16.39; Si304 8.86 11.67 16.48; H305 9.40 12.98 16.94; H306 9.30 10.62 17.45; H307 9.48 11.36 15.17; H308 5.99 11.20 15.12; H309 5.94 10.95 17.51; H310 6.03 13.15 16.54", "the saddle": "Si3 8.43 15.47 15.00; Si4 10.83 15.46 14.99; Si27 7.73 13.57 13.82; Si28 11.45 13.51 13.85; Si58 5.75 13.49 12.51; Si59 9.61 13.40 12.39; Si60 13.42 13.46 12.53; Si303 7.08 11.98 15.68; Si304 9.61 11.76 15.69; H305 9.84 13.17 16.10; H306 10.18 10.85 16.72; H307 9.90 11.28 14.33; H308 6.07 11.25 14.86; H309 7.30 10.96 16.79; H310 6.45 13.10 16.44", "the path's end": "Si3 8.41 15.47 14.97; Si4 10.82 15.49 14.96; Si27 7.71 13.53 13.83; Si28 11.47 13.53 13.83; Si58 5.76 13.52 12.49; Si59 9.60 13.33 12.42; Si60 13.44 13.48 12.52; Si303 7.02 12.19 15.63; Si304 11.42 12.03 15.64; H305 11.20 12.84 16.87; H306 12.71 11.31 15.79; H307 10.31 11.06 15.53; H308 6.16 11.06 15.20; H309 8.10 11.70 16.52; H310 6.16 13.13 16.39"}, "notes_on_the_results": {"doubts": ["The total spin changes between the path's start and the saddle. The crossing between the spin states wasn't calculated, and may lie higher or slow the step.", "The program warned of the electronic state or energy of the saddle (changed order)."]}, "run_times": ["relaxations with the learned potential PET-MAD and D3(BJ) (302 atoms): 51 s on 8 vCPUs (AMD EPYC).", "r²SCAN+rVV10 relaxation in our DFT code, with the learned potential PET-MAD choosing the steps, 2 runs (302 atoms): 612 to 679 s each on 16 vCPUs (AMD EPYC).", "a run of our DFT code that needed more memory, 18 runs (302 to 310 atoms): 232 to 1,589 s each on 16 vCPUs (AMD EPYC, Intel Xeon).", "r²SCAN+rVV10 single point in our DFT code, with a search for lower electronic states, 8 runs (302 to 310 atoms): 333 to 733 s each on 32 vCPUs (AMD EPYC, Intel Xeon).", "r²SCAN+rVV10 single point in our DFT code, with a search for lower electronic states (302 atoms): 1,069 s on 16 vCPUs (AMD EPYC).", "search for the step's paths with the learned potential PET-MAD and D3(BJ) (310 atoms): 7,416 s on 16 vCPUs (Intel Xeon).", "r²SCAN+rVV10 relaxation in our DFT code, with the learned potential PET-MAD choosing the steps, 4 runs (302 to 310 atoms): 580 to 859 s each on 32 vCPUs (AMD EPYC, Intel Xeon).", "r²SCAN+rVV10 relaxation of a molecule in our DFT code, with the learned potential PET-MAD choosing the steps (8 atoms): 16 s on 8 vCPUs (AMD EPYC).", "r²SCAN+rVV10 single point of a molecule in our DFT code, with a search for lower electronic states (8 atoms): 25 s on 8 vCPUs (AMD EPYC).", "r²SCAN+rVV10 search for saddles and their ends in our DFT code, with the learned potential PET-MAD choosing the steps (310 atoms): 6,743 s on 32 vCPUs (AMD EPYC).", "rev-vdW-DF2 single point of a molecule in our DFT code, with a search for lower electronic states (8 atoms): 11 s on 8 vCPUs (AMD EPYC).", "RPBE single point of a molecule in our DFT code, with a search for lower electronic states (8 atoms): 6 s on 8 vCPUs (AMD EPYC).", "HSE06-D3(BJ) single point of a molecule in our DFT code, with a search for lower electronic states (8 atoms): 13 s on 8 vCPUs (AMD EPYC).", "rev-vdW-DF2 single point in our DFT code, with a search for lower electronic states (302 atoms): 524 s on 32 vCPUs (AMD EPYC).", "RPBE single point in our DFT code, with a search for lower electronic states (302 atoms): 738 s on 16 vCPUs (AMD EPYC).", "HSE06-D3(BJ) single point in our DFT code, with a search for lower electronic states (302 atoms): 44 s on one H200.", "rev-vdW-DF2 single points on 3 structures in our DFT code, with a search for lower electronic states (310 atoms): 847 s on 32 vCPUs (AMD EPYC).", "RPBE single points on 3 structures in our DFT code, with a search for lower electronic states (310 atoms): 1,831 s on 16 vCPUs (AMD EPYC).", "HSE06-D3(BJ) single points on 3 structures in our DFT code, with a search for lower electronic states (310 atoms): 158 s on one H200.", "r²SCAN+rVV10 force constants by finite differences in our DFT code (310 atoms): 5,294 s on 16 vCPUs (AMD EPYC).", "r²SCAN+rVV10 force constants by finite differences in our DFT code (8 atoms): 80 s on 8 vCPUs (AMD EPYC).", "r²SCAN+rVV10 force constants by finite differences in our DFT code, 3 runs (302 to 310 atoms): 2,759 to 5,800 s each on 32 vCPUs (AMD EPYC)."]}